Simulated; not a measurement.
{"formula": "Np3As4", "space_group": "I-43d", "property": "plasma frequency and Fermi velocity", "method": {"name": "r²SCAN", "program": "The DFT code and BoltzTraP2 26.3.1", "known_error": "In our tests on 28 metals, its plasma frequencies missed the measured ones by 13% in the median and were mostly too high, most of all in the magnets Fe and FeSn, at 1.7 and 2.6 times the measured."}, "notes": ["BoltzTraP2 interpolated the bands from 1363 irreducible k-points. The sums over the Fermi surface are at 300 K, without spin–orbit coupling, averaged over magnetic domains. The plasma frequency is Drude's, unscreened. All electrons are taken to have one mean free path λ, which isn't calculated. Correlations that make electrons heavier are left out.", "In reality an actinide's 5f bands are much changed by spin–orbit coupling and by correlation, which are left out, so these figures are only a rough guide wherever those bands reach the Fermi level.", "These are the figures of the magnetic order that is given, and can change much with that order.", "The remaining notes are on the crystal's structure and ground state.", "A partly filled 5f shell has several states in r²SCAN, and a calculation can end in one that is up to 0.1 eV per atom above the lowest, with another gap and another ranking of the magnetic orders. In our tests, r²SCAN's volumes for metals with moments on uranium, plutonium or americium ran from 6% too small to 15% too large.", "The ground state's moments on neptunium are the spins alone, without the orbital moments that spin–orbit coupling brings. The real moments on neptunium, and their order, may be quite different, and in many such metals they vanish.", "DFT can miss strong correlation in the 5f bands of neptunium, so the real states at the Fermi level may be quite different.", "r²SCAN can give a metal moments that are too large, or that the real one lacks, and can choose the wrong order."], "caution": "The crystal's structure or ground state is in some doubt; see the notes after the results.", "values": {"plasma_frequency_eV": 1.34, "rms_fermi_velocity_1e5_m_per_s": 1.54, "resistivity_times_mean_free_path_1e-16_ohm_m2": 45.6}, "structure": {"cell": {"a": 8.674}, "sites": [["Np", "12a", 0.375, 0, 0.25], ["As", "16c", 0.0778, 0.0778, 0.0778]], "relaxed_in": "r²SCAN", "starting_structure": "a calculated one from the Materials Project"}, "ground_state": {"method": "r²SCAN", "program": "dft", "energy_above_hull_meV_per_atom": 33, "magnetic_order": "antiferromagnetic"}, "notes_on_the_results": {"notes": ["On their own k-mesh, these sums have 0.68 states per eV and atom at the Fermi level.", "The remaining notes are on the crystal's structure and ground state.", "In its magnetic order, a distortion strains the crystal by up to 0.8% and shifts atoms by up to 0.02 Å, which is averaged out in the structure that is given."]}, "run_times": {"this_property": ["r²SCAN single point with band energies, 9 runs (14 atoms, 256 k-points, spin-polarised): from 8.5 min (bands at 68 k-points) to 14 min (bands at 454 k-points) on 16 vCPUs (AMD EPYC), summing to 1.8 h.", "BoltzTraP2, band interpolation and Boltzmann transport, 4 runs (14 atoms, 16 bands): from 5 s (205 irreducible k-points) to 13 s (1,363 irreducible k-points) on 4 vCPUs, summing to 31 s.", "Together these used 28 vCPU-hours."]}}